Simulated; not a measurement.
{"formula": "Ba4MgSi2N6", "space_group": "Fddd", "property": "point defect", "of": {"defect": "N vacancy", "site": ["N", "32h", 0.0855, 0.3705, 0.4431]}, "method": {"name": "HSE06 supercell at one k-point, with the atoms held where r²SCAN left them after a search in PBEsol, and corrected for its size", "program": "VASP 6.6.1, with our DFT code for the band gap and the permittivities, and pydefect 0.10.1 for the correction", "known_error": "Seven anion vacancies' levels were 0.5 eV from measured ones on average."}, "notes": ["The remaining notes are on the crystal's structure and ground state.", "The gap in r²SCAN is typically 20 to 30% too narrow, by our tests."], "caution": "Some of these results are doubtful; see the notes after them.", "values": {"host_band_gap_eV": 2.56, "stable_charges": [3, 2, 1, 0], "further_charges_may_be_stable": true, "transition_levels": [{"charges": "+3/+2", "above_valence_band_eV": 0.33, "below_conduction_band_eV": 2.23}, {"charges": "+2/+1", "above_valence_band_eV": 0.83, "below_conduction_band_eV": 1.72}, {"charges": "+1/0", "above_valence_band_eV": null, "below_conduction_band_eV": null}]}, "structure": {"origin_choice": 2, "cell": {"a": 7.89, "b": 11.363, "c": 20.414}, "sites": [["Ba", "16g", 0.125, 0.125, 0.2938], ["Ba", "16g", 0.125, 0.125, 0.4749], ["Mg", "8a", 0.125, 0.125, 0.125], ["Si", "16e", 0.4671, 0.125, 0.125], ["N", "16f", 0.125, 0.5099, 0.125], ["N", "32h", 0.0855, 0.3705, 0.4431]], "relaxed_in": "r²SCAN", "starting_structure": "a calculated one from the Materials Project"}, "ground_state": {"method": "r²SCAN", "program": "our DFT code", "energy_above_hull_meV_per_atom": 0, "magnetic_order": "none"}, "notes_on_the_results": {"notes": ["Charges from +3 to +1 were calculated, in a supercell of 78 atoms whose images lie 11.4 Å apart. There, at one mean-value k-point, away from Γ, VASP relaxed six defect structures with PBEsol, and then, with r²SCAN, the best at each charge that the defect held. A relaxation stops, often at its first step in the second functional, once it is predicted to gain under 4 meV more in the first or 8 meV in the second, and that gain is counted. One that runs out of steps may have up to 50 meV left. The size correction (after Kumagai and Oba) uses a static permittivity of 19 to 26 by axis. Of two sites it is on the one that is lowest at a charge of +3, by 0.12 eV in PBEsol. Its other charges were started only there, and on another site its levels may differ.", "VASP then ran HSE06 on three of the defect's structures and on the perfect cell, with the atoms held. Those are the states that were stable in r²SCAN or might become so, and the hybrid hasn't tested any other charge. The valence-band top is the perfect cell's highest level, moved by r²SCAN's step from its k-point to the true top, and the gap of 2.6 eV is HSE06's by our DFT code.", "As the Fermi level rises through the gap, the defect's charge goes from +3 to +2, then +1, then 0. (+3/+2) lies 0.33 eV above the valence-band top and 2.23 eV below the conduction-band bottom. (+2/+1) lies 0.83 eV above the valence-band top and 1.72 eV below the conduction-band bottom. (+1/0) isn't settled: at a charge of 0, its electron might trap itself in so polar a crystal, and no distortion that would trap it was calculated. It isn't known whether the defect can turn negative.", "Counting from the valence-band top, the study from r²SCAN's energies, in the same gap, has (+3/+2) at 0.36 eV; (+2/+1) at 0.93 eV; (+1/0) not settled.", "At a charge of +3, its nearest Si (at first 1.74 Å away) moves about 0.3 Å outwards. At a charge of +2, with one unpaired electron and 54% of the atoms' spin on two N and one Si, its nearest Si (at first 1.74 Å away) moves about 0.1 Å outwards. At a charge of +1, its nearest Si (at first 1.74 Å away) moves about 0.1 Å inwards.", "HSE06 often makes so wide a gap too narrow, by a few tenths of an eV or, in the widest, by over 2 eV, so levels may lie further from one edge or both than is given, and one just inside the true gap may be missed."]}, "run_times": {"this_property": ["Our DFT code, r²SCAN single point (26 atoms, 24 k-points): 19 s on 4 vCPUs (AMD EPYC).", "Our DFT code, HSE06 single point with band energies (26 atoms, 24 k-points, bands at 3 k-points): 3.1 min on 16 vCPUs (AMD EPYC).", "Our DFT code, r²SCAN single point with band energies (26 atoms, 63 k-points, bands at 4 k-points): 8 s on 16 vCPUs (AMD EPYC).", "Our DFT code, r²SCAN DFPT Γ-point phonons, permittivity and Born charges with their ground state (26 atoms, 45 k-points, further k-points of its own for the field's response): 74 s on 16 vCPUs (AMD EPYC).", "pydefect, finite-size charge corrections, 12 runs: 2 to 3 s each on 4 vCPUs, summing to 25 s.", "Its runs, timed or not, include those on the perfect crystal, and the semilocal search for the defect's structures."]}}